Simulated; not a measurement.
{"formula": "NbH2", "space_group": "Fm-3m", "property": "Raman spectrum", "method": {"name": "harmonic modes at Γ, from force constants by perturbation theory in r²SCAN", "program": "The DFT code, with our own scripts for the modes and their symmetries", "known_error": "In our tests on 8 metals, half of 23 measured Raman lines were met within 2.1%, but three were 13 to 15% off."}, "notes": ["The lines' areas aren't calculated.", "The k-points can move a metal's low modes far: in our tests a denser mesh raised one by half in one metal, and made a large imaginary one real in another."], "caution": "Some of these results are doubtful; see the notes after them.", "values": {"lines_allowed_by_symmetry": 1, "strongest_line_cm-1": 1294, "strongest_line_percent_of_area": null, "strongest_line_efficiency_1e-9_per_cm_per_sr": null, "total_efficiency_1e-9_per_cm_per_sr": null, "lines": [{"frequency_cm-1": 1294, "symmetry": "T2g", "kinetic_energy_and_motion": "H 100%"}], "optical_modes_by_where_symmetry_allows_them": {"Raman": "T2g", "infrared": "T1u"}}, "structure": {"cell": {"a": 4.547}, "sites": [["Nb", "4a", 0, 0, 0], ["H", "8c", 0.25, 0.25, 0.25]], "relaxed_in": "r²SCAN", "starting_structure": "a measured one from the Crystallography Open Database"}, "ground_state": {"method": "r²SCAN", "program": "dft", "energy_above_hull_meV_per_atom": 0, "magnetic_order": "none"}, "notes_on_the_results": {"notes": ["In r²SCAN the crystal has no gap, so any laser would be in resonance.", "A separate calculation of its harmonic spectrum, by frozen waves, found no imaginary mode at its own wavevectors."]}, "run_times": {"this_property": ["r²SCAN DFPT Γ-point phonons with their ground state (3 atoms, 20×20×20 k-mesh): 26 s on 16 vCPUs (Intel Xeon)."]}}